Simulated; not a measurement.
{"formula": "MgPtSb", "space_group": "F-43m", "property": "phonon-limited electrical resistivity", "method": {"name": "Harmonic phonons and their coupling to the electrons by linear response in r²SCAN, without spin–orbit coupling, and then the Boltzmann equation, whose result our own script scales to the converged plasma energy", "program": "dft", "known_error": "In our tests it gave 0.35 to 1.6 times the measured resistivities of 37 compounds, and typically 0.85 times."}, "notes": ["The mesh of phonons stands for a supercell 13 Å wide. The electrons' smearing of 0.4 eV, with which the phonons were calculated, can hide a weak charge-density wave. For the sums over the Fermi surface, the phonons and their coupling were interpolated onto a much denser mesh.", "The wire is a square one along an edge of the cubic cell, whose walls scatter every electron diffusely. Wires in other directions may differ: in our two tests on cubic metals, they gave up to 7% more in NiAl, and about twice as much in ReO₃.", "Spin–orbit coupling is left out, which may matter with Pt.", "In our tests on 20 superconductors, λ in r²SCAN was typically 1.5 times the value inferred from experiment."], "caution": "Some of these results are doubtful; see the notes after them.", "values": {"resistivity_300K_microohm_cm": 12, "resistivity_rise_300K_percent_per_K": 0.35, "resistivity_77K_microohm_cm": 2.2, "resistivity_of_8nm_wire_along_best_of_three_axes_300K_microohm_cm": 23, "current_weighted_mean_free_path_300K_nm": 10, "drude_lifetime_300K_fs": 11, "electronic_thermal_conductivity_by_wiedemann_franz_300K_W_per_m_K": 63, "plasma_energy_eV": 6.3, "root_mean_square_fermi_speed_1e6_m_per_s": 0.88, "states_of_both_spins_at_fermi_level_per_eV_per_atom": 0.4, "electron_phonon_coupling_lambda": 0.4, "transport_electron_phonon_coupling": 0.39, "phonon_energy_below_which_half_of_the_transport_coupling_lies_meV": 12, "phonon_energy_below_which_half_of_the_resistivity_at_77K_lies_meV": 9.7}, "structure": {"cell": {"a": 6.293}, "sites": [["Mg", "4a", 0, 0, 0], ["Pt", "4c", 0.25, 0.25, 0.25], ["Sb", "4b", 0.5, 0.5, 0.5]], "relaxed_in": "r²SCAN", "starting_structure": "a calculated one from the Materials Project"}, "ground_state": {"method": "r²SCAN", "program": "dft", "energy_above_hull_meV_per_atom": 0, "magnetic_order": "none"}, "notes_on_the_results": {"notes": ["In μΩ cm, the resistivity is 1207 times the transport coupling, λ_tr, over the square of the plasma energy in eV, times 0.97 for how fully 300 K excites the phonons, and times 1.00 for the rest: the current favours the states that scatter least, and the bands change within kT of the Fermi level. The rise with temperature and the value at 77 K are by Ziman's formula, which at 77 K lay 10 to 80% above the full Boltzmann equation in our tests.", "The mean free path isn't scaled to the converged plasma energy, and its convergence with the mesh for the Fermi surface wasn't checked. With an eighth of the points on the mesh for the Fermi surface, the resistivity comes out 2% lower, and the wire's differs by 1%. The full mesh's density of states is within 3% of the converged one. The phonons' own mesh wasn't refined. The phonons were calculated directly at none of the wavevectors that would double the primitive cell, so an instability there could be missed."]}, "run_times": {"this_property": ["r²SCAN single point (3 atoms, 5×5×5 k-mesh): 6 s on 4 vCPUs (AMD EPYC).", "r²SCAN relaxation, 2 runs (3 atoms): 9 s (9×9×9 k-mesh, 3 steps) and 10 s (15×15×15 k-mesh, 2 steps) on 4 vCPUs (AMD EPYC).", "r²SCAN DFPT electron–phonon coupling with its ground state, Boltzmann resistivity and Eliashberg equations (3 atoms, 9×9×9 k-mesh, 3×3×3 q-mesh, 22×22×22 fine k- and q-mesh): 8.1 min on 16 vCPUs (AMD EPYC).", "Together these used 2.2 vCPU-hours."]}}